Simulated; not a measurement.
{"film": "Ru", "face": "Ru(0001)", "precursor": "Ru(CH2CHCHCH2)(CO)3", "co_reactants": ["HI", "H2"], "about": "A calculated cycle of thermal atomic layer deposition (ALD), in growth on one face of the film itself, so it says nothing of nucleation on another material. Its values are calculated, and use a measurement only where they say so. The precursor and the process may never have been tried, and volatility wasn't calculated. * marks an adsorbed species, (g) a gas and (s) a solid. Formulas show which atoms are joined, and no multiple bonds.", "caveat": "In rev-vdW-DF2's tests of this slab with Cl, CO and an adatom, a finer k-mesh than the energies' moved an energy of adsorption by up to 0.01 eV (0.5%), a wider cell (where the site was the same) by 0.01 eV (0.6%), and more held layers by 0.07 eV (3.3%), where the percentages are of those energies' mean size.", "series": ["Thermal ALD on Ru(0001) with HI and then H2, in which the metal's precursor changes", "Thermal ALD on Ru(0001) from Ru(CH2CHCHCH2)(CO)3, in which the co-reactant changes", "Thermal ALD from Ru(CH2CHCHCH2)(CO)3 and HI and then H2, in which the film or its face changes"], "conditions": "Ru(CH2CHCHCH2)(CO)3 at 10 Pa for 2 s, then HI at 100 Pa for 10 s, then H2 at 100 Pa for 10 s, each followed by 5 s in vacuum.", "method": {"slab": "The slab was cut from the crystal at rev-vdW-DF2's lattice (a = 2.711, c = 4.276 Å), and is 6.4 Å thick, with its lowest 50% of atoms held.", "dft": "Plane-wave PAW DFT in our DFT code. Each adsorbed fragment and each step was calculated alone on a slab about 11 to 14 Å wide. Learned potentials proposed poses and paths, and rev-vdW-DF2 gave the structures and the adsorbates' harmonic vibrations. r²SCAN+rVV10, optB88-vdW and RPBE are single points on those. optB88-vdW is close kin to rev-vdW-DF2, so their agreement shows little. RPBE has no dispersion, and can leave a molecule unbound on those structures, which acts as a false barrier to its landing, so its kinetics means little for bulky precursors.", "network": "The steps were listed by rule: the loss of each ligand, the scissions of small fragments, chosen transfers of H and of ligands, and the ways to volatile products. A step outside that list may be faster. A metal complex or silane that any of our cycles doses is taken only in the pose in which it lands, even where a step makes it on the face. Some have a form that is lower by 0.2 to about 2 eV, so such a step can be far too slow. A larger ligand breaks down only by the one or two routes that a rough search with the learned potential PET-MAD found easiest, and takes H in one order. That choice matters: for one Ru precursor, adding other cycles' carbon fragments cut the growth 7 to 600 times, and the precursor's own deposition thousands of times.", "rates": "Harmonic transition-state theory, on the adsorbates' own modes less a saddle's lowest, with those under 50 cm⁻¹ raised to that, and ideal gases with their full entropy. There's no tunnelling, and equivalent paths count once. Diffusion and a molecule's landing in its adsorbed state are assumed to have no barrier. An atom joins or leaves a solid, with no barrier, as a bare adatom. On a flat face a lone one usually lies well above the solid, so the last ligand may leave more easily at a real step or island. A metal atom can also do so with one of the face's O, as at a kink, and in a further run with one halogen. Either can give etching, which may or may not be real. Where DFT's layers of a compound film's own elements, or of Al or Zn, gather into islands, atoms also pass straight between those and the solids, which can speed etching as well as growth, though a step's values are a lone adatom's. Other atoms first have to leave theirs.", "simulation": "Our own mean-field rate equations, with 15 sites a nm² and nothing fitted to measurements, ran from the clean face for up to 100 cycles. Residues can go on building up for thousands, so even a growth that isn't marked as still changing may later fall, or stop. By-products never return, one with a metal, Si or B but no C or H leaves no faster than its vapour pressure in that functional allows (where it isn't also a reactant, and the calculated solids and 100 Pa of O2 can make it up; RPBE's is often many powers of ten above the others', and can give false etching), and the face keeps its structure. In a cycle, residues stay on top and block the face, and a solid that their chemical potentials favour is only noted. The precursor was also run by itself, on the steps that all its cycles on this face share, and once more with its metal's carbides, nitrides, oxides and phosphides free to grow and one atomic layer of the film within reach. Any carbon of its own can also become graphite, with no barrier, in a third such run, and in no other. In those three its own O, and its N except on a nitride, are crowded as its other fragments are. No other solid has a surface of its own, so the model can miss the growth of an oxide that ends a real window. The cycles ended sooner only where they repeated exactly, or were very slow to integrate. Any others are marked as still changing if their deposit varied by over 5% plus 0.005 atoms a nm² in the last 30, unless they swing. A swing's mean can depend on the time steps. Bare foreign adatoms that are under 1e-20 a site name no solid, unless the face also holds islands of them, or bare carbon chains.", "crowding": "A fragment's binding weakens as in DFT's layers of it, or of one with the same two or more atoms other than H, and steeply beyond the densest, which a small cell can make too sharp for a large ligand. Any other, and NH3, is raised by the layer's spreading pressure times its van der Waals footprint, and if it's volatile by at most its binding. Any attraction in DFT's layers is left out, unless single atoms gather into islands. A gas with a calculated vapour pressure counts as volatile above 1e-4 Pa, a sharp switch that can itself start or stop the growth. Only this cycle's own layers lend their curves, so another cycle on this face may crowd the same fragment differently. A molecule that may lie on top of the layer takes almost no room, so one that evaporates slowly can pile up past a layer. A metal complex's saddle is raised as its reactants are, and any other by the mean of its two sides. There are no hydrogen bonds between unlike species, so NH3 and H2O are hindered too much. In 5678 of our rev-vdW-DF2 calculations of a fragment or a saddle in a layer of another, made after this rule was chosen, the mean rise was 0.52 eV, and 0.80 eV by this rule, whose mean error was 0.50 eV (77% of the rises' mean size). 40% of those layers were of O, CO, Cl or F, and 75% on pure metals. A full layer can jam, since a step's products need their whole size in it, which can give a false lack of growth. Growth can be very sensitive to those sizes: making one residue 7% smaller cut one cycle's a hundredfold, and giving fragments that differ only in H their own sizes, in place of one, moved some onsets by over 200 K, in several functionals alike. The model also assumes that H crowds only H, that bare metal atoms crowd only each other, that a co-reactant's own O, N, halogen, Si, B, Al or Zn species crowd only each other (but for O beside a halide or oxide precursor), and that all the rest crowd each other. In DFT's layers those groups do crowd each other. The assumption stands in for a real layer's defects and for reactions on top of it, so the groups' amounts can add up to more than a real face holds. One further run has a single group. Where a layer was calculated in two cells, and its lone fragment binds more strongly in the wider one than in the narrower, that gain is left out, as is any smaller repulsion."}, "checks_against_measurements": ["This model missed our pass mark against published processes (70% of each outcome right, and temperatures within 50 K, better than guessing their median and 75% in order). So did an earlier version, whose cases guided its changes. It ran at its own doses, on flat faces, and is fitted to no case, but wasn't built blind to any. Growth counted, self-limited or not, at any temperature that the paper tried, unless one foreign solid stayed favoured. The figures are rev-vdW-DF2's. Its new cases are too few for a pass. Of 6 processes that grew the metal, it grew it in 3, but all of those are just old cases with one more dose. In 6 that grew an oxide or a nitride, it grew no metal, but nothing else either. For 7 precursors, its temperatures of decomposition were a mean 219 K from the published ones (42% of the absolute temperature; +162 K with its sign), or 120 K (23%; +40 K) if their carbon can become graphite, against 85 K for guessing their median. Many of the published ones are only upper bounds, and one is disputed. On the old cases, which are no test of the changes, it grew the metal in 19 of the 24 that did (RPBE in 4, and rev-vdW-DF2 in 2 if every adsorbate crowds every other), and wrongly in 3 of the 11 that didn't. It was off by 78 K (16%; +58 K) in 18 lowest reported temperatures of growth, against 47 K for guessing, and by 267 K (50%; +255 K) in 8 of decomposition, or 126 K (24%; +37 K) with graphite, against 86 K. Temperatures outside 50 to 650 °C count as those ends, and without graphite 9 of the 15 precursors didn't decompose below 650 °C. Most of the processes that grew the metal burn the ligands of Ru, Rh or Ir, and none confirms the model's growth from a chloride, or of a silicide or an aluminide.", "Against the tabulated enthalpies of 26 whole reactions of 12 precursors (halides, carbonyls and RuO₄), for each molecule of precursor, the mean absolute error was 1.57 eV (47% of the mean size) in rev-vdW-DF2, 1.59 (47%) in r²SCAN+rVV10, 1.94 (57%) in optB88-vdW and 1.76 (52%) in RPBE. Every one was too far uphill in every method, so the methods' spread doesn't show this error. VASP repeated three of them in all but RPBE, and was a further 0.05 to 0.36 eV uphill (2% to 13% of the error). In rev-vdW-DF2, 93 differences between them of over 0.3 eV (5.1 on average) were 15% off, and 95% had the right sign. So rev-vdW-DF2 missed our pass mark (0.5 eV and 15%). For 3 that burn two precursors' ligands, the mean absolute error was 5.53 eV (8.9% of the mean size) in rev-vdW-DF2, 4.46 (7.1%) in r²SCAN+rVV10, 5.67 (9.1%) in optB88-vdW and 4.88 (7.8%) in RPBE. So rev-vdW-DF2 missed our pass mark (the same).", "Against 15 barriers of small molecules on Ru, Rh, Ir and NiAl, derived from measurements (three are those of functionals that match molecular beams, one of them RPBE), the mean absolute error was 0.41 eV (46% of the mean size) in rev-vdW-DF2, 0.50 (55%) in r²SCAN+rVV10, 0.35 (39%) in optB88-vdW and 0.16 (18%) in RPBE. On average rev-vdW-DF2 put the 7 from the gas 0.56 eV (77%) too low, the 5 splittings on the surface 0.29 eV (31%) too low and the 3 recombinations 0.28 eV (22%) too high. In rev-vdW-DF2, 29 differences between them of over 0.2 eV (0.87 on average) were 58% off, and 86% had the right sign. So rev-vdW-DF2 missed our pass mark (0.2 eV and 25%, with differences under 50% off and 85% right in sign). RPBE met it. Trends between faces are barely tested. No measured case had a halogen, a precursor or a large ligand, or was on Mo or a silicide.", "Against 9 binding energies of H, O and small molecules on Ru, Rh and Ir, derived from measurements, the mean absolute error was 0.33 eV (29% of the mean size) in rev-vdW-DF2, 0.49 (43%) in r²SCAN+rVV10, 0.33 (29%) in optB88-vdW and 0.29 (25%) in RPBE. In rev-vdW-DF2, all of them were too strong. RPBE's error is mostly that of NH₃ and two alkanes, which it binds too weakly or not at all. In rev-vdW-DF2, 7 differences between them of over 0.2 eV (0.61 on average) were 25% off, and 100% had the right sign. So rev-vdW-DF2 missed our pass mark (0.2 eV and 25%, with differences under 50% off and 85% right in sign). Trends between faces are barely tested. No measured case had a halogen, a precursor or a large ligand, or was on Mo or a compound."], "this_network": {"fragments": 65, "steps": {"with a saddle": 87, "with no saddle on their lowest proposed path": 2, "with an estimated top": 2, "dropped, since a fragment of theirs falls apart by itself": 1}, "layers": 12}, "how_steps_are_given": "Each functional's list is the reaction energy and the barrier (electronic, in eV), and log10 of the rate constant per second at 200, 300 and 400 °C. All are for the bare face, and count from reactants that lie apart, so crowding changes them. A rate is the constant times each reactant's coverage, and a landing's is for one site at its dose's pressure. The bonds and the prefactor are rev-vdW-DF2's, and the prefactor goes with the electronic barrier at 300 °C. The lists of fastest steps rank only scissions, chosen transfers and desorption, and not additions or most other reverse steps, which may be faster.", "cycle": {"simulation": "rev-vdW-DF2's at 375 °C", "outcome": "self-limited growth, with solid C favoured", "its last cycle's balance for each Ru atom, to two figures, without traces but with side reactions, which an endless supply of gas can make huge": "Ru(CH2CHCHCH2)(CO)3(g) + 42 HI(g) → Ru(s) + 1.3 C2H4(g) + 0.058 C2H2(g) + 3 CO(g) + 19 H2(g) + 21 I2(g) + 1.3 CH4(g) + 0.17 I(g)", "doubt": "For its gases to leave at 375 °C, the model's crowding has to weaken their binding: I2's by at least 2.9 eV. On a real face they may stay, or react in another way.", "route": "One closed route along that cycle's net flows, for one unit of Ru. Others run beside it, so its net reaction needn't be the balance. On balance this route takes up no HI.", "net": {"reaction": "Ru(CH2CHCHCH2)(CO)3(g) + H2(g) → Ru(s) + 2 C2H4(g) + 3 CO(g)", "electronic energy, and free energy at 200, 300 and 400 °C with each gas at 1 bar, in eV": {"rev-vdW-DF2": [2.71, 0.38, -0.09, -0.55], "r²SCAN+rVV10": [2.91, 0.58, 0.11, -0.35], "optB88-vdW": [2.61, 0.27, -0.2, -0.65], "RPBE": [2.22, -0.11, -0.58, -1.04]}, "agreement": "The functionals disagree on the sign at 300 °C, where they differ by up to 0.69 eV, or 282% of its mean size.", "by_other_methods": {"about": "Enthalpy at 298 K, partly from measurement. The gases and the solid's free atoms are in each method, in Gaussians, with rev-vdW-DF2's vibrations. The atoms condense by their elements' measured enthalpies of sublimation (CRC Handbook, 2000), and a compound forms from its elements in rev-vdW-DF2. It has no spin–orbit coupling, whose lowering of a heavy atom would put deposition further downhill. No rate or simulation uses it. Against the tabulated enthalpies of 12 reductions of gaseous halides and oxides by H₂, the mean absolute error was 0.46 eV (20% of the mean size) in ωB97M-V, 0.55 (23%) in ωB97M(2) and 0.35 (15%) in CCSD(T). So ωB97M-V missed our pass mark (0.5 eV and 15%). On the 26 reactions by which the slabs' methods were checked, the mean absolute error was 0.72 eV (21% of the mean size) in ωB97M-V, 0.85 (25%) in ωB97M(2) and 0.32 (9.4%) in CCSD(T). On the 3 that burn ligands, the mean absolute error was 1.68 eV (2.7% of the mean size) in ωB97M-V, 1.68 (2.7%) in ωB97M(2) and 0.32 (2.1%) in CCSD(T) (on the 1 that gave a value). No scored case had Rh or Ir.", "enthalpy_at_25_°C_eV": {"CCSD(T)": 1.69, "ωB97M-V": 1.19, "ωB97M(2)": 2.15}}}, "doses": [{"dose": "Ru(CH2CHCHCH2)(CO)3", "sum": "Ru(CH2CHCHCH2)(CO)3(g) + 1/2 C* → Ru(s) + 3/2 CCHC* + 3 CO(g) + 9/4 H2(g)", "steps": [{"step": "Ru(CH2CHCHCH2)(CO)3(g) → Ru(CH2CHCHCH2)(CO)3*", "rev-vdW-DF2": [-4.23, 0.0, 3.7, 3.7, 3.6], "r²SCAN+rVV10": [-4.88, 0.0, 3.7, 3.7, 3.6], "optB88-vdW": [-4.0, 0.0, 3.7, 3.7, 3.6], "RPBE": [-1.61, 0.0, 3.7, 3.7, 3.6]}, {"step": "Ru(CH2CHCHCH2)(CO)3* → Ru(CH2CHCHCH)(CO)3* + H*", "rev-vdW-DF2": [-0.32, 0.29, 11.2, 11.6, 11.8], "r²SCAN+rVV10": [-0.36, 0.3, 11.1, 11.5, 11.8], "optB88-vdW": [-0.26, 0.34, 10.7, 11.1, 11.4], "RPBE": [-0.28, 0.33, 10.8, 11.3, 11.6], "bonds_at_the_saddle": "C–H 1.58 Å", "log10_prefactor": 14.1}, {"step": "Ru(CH2CHCHCH)(CO)3* → Ru(CO)3* + CH2CHCHCH*", "rev-vdW-DF2": [-0.12, 0.56, 7.6, 8.8, 9.6], "r²SCAN+rVV10": [-0.13, 0.67, 6.5, 7.8, 8.7], "optB88-vdW": [-0.06, 0.49, 8.3, 9.4, 10.1], "RPBE": [-0.17, 0.18, 11.7, 12.1, 12.4], "bonds_at_the_saddle": "Ru–C 2.83 Å", "log10_prefactor": 13.7}, {"step": "Ru(CO)3* → Ru(CO)2* + CO*", "note": "Its top isn't a converged saddle, but is held where a learned potential's was.", "rev-vdW-DF2": [-0.11, 0.21, 11.0, 11.3, 11.6], "r²SCAN+rVV10": [-0.18, 0.24, 10.7, 11.1, 11.4], "optB88-vdW": [-0.08, 0.23, 10.8, 11.2, 11.5], "RPBE": [-0.05, 0.26, 10.4, 10.9, 11.2], "log10_prefactor": 13.2}, {"step": "CH2CHCHCH* → CHCHCHCH* + H*", "rev-vdW-DF2": [-0.45, 0.32, 10.6, 10.9, 11.2], "r²SCAN+rVV10": [-0.52, 0.28, 11.0, 11.2, 11.4], "optB88-vdW": [-0.28, 0.48, 8.9, 9.5, 10.0], "RPBE": [-0.29, 0.47, 9.0, 9.6, 10.0], "bonds_at_the_saddle": "C–H 1.46 Å", "log10_prefactor": 13.7}, {"step": "Ru(CO)2* → Ru(CO)* + CO*", "rev-vdW-DF2": [0.18, 0.41, 9.1, 9.9, 10.5], "r²SCAN+rVV10": [0.25, 0.51, 8.0, 9.0, 9.7], "optB88-vdW": [0.07, 0.33, 10.0, 10.6, 11.1], "RPBE": [-0.23, 0.13, 12.1, 12.4, 12.6], "bonds_at_the_saddle": "Ru–O 3.27 Å", "log10_prefactor": 13.5}, {"step": "CHCHCHCH* → CHCHCHC* + H*", "rev-vdW-DF2": [-0.36, 0.24, 11.6, 11.9, 12.1], "r²SCAN+rVV10": [-0.41, 0.23, 11.7, 12.0, 12.2], "optB88-vdW": [-0.34, 0.26, 11.3, 11.7, 11.9], "RPBE": [-0.34, 0.25, 11.4, 11.8, 12.0], "bonds_at_the_saddle": "C–H 1.58 Å", "log10_prefactor": 14.0}, {"step": "CHCHCHC* → CHCHC* + CH*", "rev-vdW-DF2": [-0.01, 0.83, 4.5, 6.0, 7.0], "r²SCAN+rVV10": [-0.1, 0.87, 4.0, 5.6, 6.7], "optB88-vdW": [-0.03, 0.85, 4.3, 5.8, 6.9], "RPBE": [0.0, 0.84, 4.3, 5.9, 7.0], "bonds_at_the_saddle": "C–C 1.91 Å", "log10_prefactor": 13.3}, {"step": "CHCHC* → CCHC* + H*", "rev-vdW-DF2": [0.09, 0.65, 7.6, 8.6, 9.3], "r²SCAN+rVV10": [0.06, 0.66, 7.5, 8.5, 9.2], "optB88-vdW": [0.17, 0.73, 6.7, 7.9, 8.7], "RPBE": [0.14, 0.7, 7.0, 8.1, 8.9], "bonds_at_the_saddle": "C–H 1.67 Å", "log10_prefactor": 14.3}, {"step": "Ru(CO)* → Ru* + CO*", "rev-vdW-DF2": [-0.19, 0.27, 10.0, 10.5, 10.9], "r²SCAN+rVV10": [-0.21, 0.27, 9.9, 10.5, 10.8], "optB88-vdW": [-0.22, 0.26, 10.1, 10.5, 10.9], "RPBE": [-0.22, 0.31, 9.6, 10.2, 10.6], "bonds_at_the_saddle": "Ru–C 2.84 Å", "log10_prefactor": 12.9}, {"step": "CO* → CO(g)", "times": "3", "rev-vdW-DF2": [2.03, 2.03, -5.3, -1.7, 0.8], "r²SCAN+rVV10": [2.22, 2.22, -7.3, -3.4, -0.6], "optB88-vdW": [1.99, 1.99, -4.8, -1.3, 1.1], "RPBE": [1.65, 1.65, -1.2, 1.7, 3.7], "log10_prefactor": 16.2}, {"step": "2 CH* → C2H2*", "times": "1/2", "rev-vdW-DF2": [0.42, 1.22, -0.2, 2.1, 3.7], "r²SCAN+rVV10": [0.53, 1.34, -1.6, 1.0, 2.7], "optB88-vdW": [0.45, 1.23, -0.4, 2.0, 3.6], "RPBE": [0.38, 1.17, 0.3, 2.5, 4.1], "bonds_at_the_saddle": "C–C 2.09 Å", "log10_prefactor": 12.8}, {"step": "C2H2* → CHC* + H*", "times": "1/2", "rev-vdW-DF2": [-0.07, 0.68, 7.3, 8.3, 9.1], "r²SCAN+rVV10": [-0.15, 0.65, 7.6, 8.6, 9.4], "optB88-vdW": [-0.02, 0.73, 6.7, 7.9, 8.8], "RPBE": [-0.01, 0.74, 6.6, 7.8, 8.7], "bonds_at_the_saddle": "C–H 1.59 Å", "log10_prefactor": 14.3}, {"step": "CHC* + C* → CCHC*", "times": "1/2", "rev-vdW-DF2": [0.33, 1.23, 0.0, 2.3, 3.9], "r²SCAN+rVV10": [0.47, 1.34, -1.1, 1.4, 3.1], "optB88-vdW": [0.3, 1.25, -0.1, 2.2, 3.8], "RPBE": [0.27, 1.23, 0.1, 2.3, 3.9], "bonds_at_the_saddle": "C–C 1.90 Å", "log10_prefactor": 13.1}, {"step": "2 H* → H2*, with no saddle by assumption", "times": "9/4", "note": "Many starts of H2* fell apart as they relaxed on the learned potential PET-MAD, so the simulation lets it split and rejoin with no saddle, beside any path that has one. DFT didn't test that.", "reaction_energy_eV": {"rev-vdW-DF2": 0.71, "r²SCAN+rVV10": 0.77, "optB88-vdW": 0.67, "RPBE": 0.66}}, {"step": "H2* → H2(g)", "times": "9/4", "rev-vdW-DF2": [0.52, 0.52, 9.1, 9.9, 10.5], "r²SCAN+rVV10": [0.69, 0.69, 7.3, 8.5, 9.3], "optB88-vdW": [0.44, 0.44, 9.9, 10.6, 11.1], "RPBE": [0.28, 0.28, 11.6, 12.0, 12.3], "log10_prefactor": 14.5}, {"step": "Ru* → Ru(s)", "reaction_energy_eV": {"rev-vdW-DF2": -1.34, "r²SCAN+rVV10": -1.37, "optB88-vdW": -1.26, "RPBE": -1.24}}]}, {"dose": "H2", "sum": "3/2 CCHC* + 13/4 H2(g) → 2 C2H4(g) + 1/2 C*", "steps": [{"step": "CCHC* → CHC* + C*", "times": "3/2", "rev-vdW-DF2": [-0.33, 0.91, 4.3, 5.9, 7.1], "r²SCAN+rVV10": [-0.47, 0.86, 4.7, 6.3, 7.4], "optB88-vdW": [-0.3, 0.95, 3.9, 5.6, 6.8], "RPBE": [-0.27, 0.96, 3.7, 5.5, 6.7], "bonds_at_the_saddle": "C–C 1.90 Å", "log10_prefactor": 13.9}, {"step": "H2(g) → H2*", "times": "13/4", "rev-vdW-DF2": [-0.52, 0.0, 5.8, 5.7, 5.7], "r²SCAN+rVV10": [-0.69, 0.0, 5.8, 5.7, 5.7], "optB88-vdW": [-0.44, 0.0, 5.8, 5.7, 5.7], "RPBE": [-0.28, 0.0, 5.8, 5.7, 5.7]}, {"step": "H2* → 2 H*, with no saddle by assumption", "times": "13/4", "note": "Many starts of H2* fell apart as they relaxed on the learned potential PET-MAD, so the simulation lets it split and rejoin with no saddle, beside any path that has one. DFT didn't test that.", "reaction_energy_eV": {"rev-vdW-DF2": -0.71, "r²SCAN+rVV10": -0.77, "optB88-vdW": -0.67, "RPBE": -0.66}}, {"step": "C* + H* → CH*", "times": "1/2", "rev-vdW-DF2": [-0.05, 0.79, 4.9, 6.4, 7.5], "r²SCAN+rVV10": [0.04, 0.86, 4.2, 5.8, 7.0], "optB88-vdW": [-0.11, 0.79, 5.0, 6.4, 7.5], "RPBE": [-0.12, 0.78, 5.1, 6.6, 7.6], "bonds_at_the_saddle": "C–H 1.62 Å", "log10_prefactor": 13.4}, {"step": "CH* + C* → CHC*", "times": "1/2", "rev-vdW-DF2": [0.3, 1.35, -1.4, 1.1, 2.9], "r²SCAN+rVV10": [0.41, 1.48, -2.8, 0.0, 1.9], "optB88-vdW": [0.32, 1.36, -1.5, 1.1, 2.8], "RPBE": [0.26, 1.31, -0.9, 1.5, 3.2], "bonds_at_the_saddle": "C–C 2.12 Å", "log10_prefactor": 13.0}, {"step": "CHC* + H* → CH2C*", "times": "2", "rev-vdW-DF2": [0.1, 0.9, 3.8, 5.4, 6.6], "r²SCAN+rVV10": [0.18, 0.94, 3.3, 5.1, 6.3], "optB88-vdW": [-0.03, 0.91, 3.7, 5.4, 6.6], "RPBE": [-0.05, 0.89, 3.9, 5.6, 6.8], "bonds_at_the_saddle": "C–H 1.48 Å", "log10_prefactor": 13.4}, {"step": "CH2C* + H* → CH2CH*", "times": "2", "rev-vdW-DF2": [0.52, 0.62, 6.5, 7.7, 8.5], "r²SCAN+rVV10": [0.57, 0.66, 6.1, 7.3, 8.2], "optB88-vdW": [0.5, 0.62, 6.5, 7.7, 8.5], "RPBE": [0.49, 0.6, 6.7, 7.8, 8.6], "bonds_at_the_saddle": "C–H 1.52 Å", "log10_prefactor": 13.1}, {"step": "CH2CH* + H* → C2H4*", "times": "2", "rev-vdW-DF2": [0.31, 0.59, 6.7, 7.9, 8.7], "r²SCAN+rVV10": [0.35, 0.62, 6.4, 7.6, 8.4], "optB88-vdW": [0.27, 0.59, 6.7, 7.9, 8.7], "RPBE": [0.28, 0.58, 6.8, 8.0, 8.7], "bonds_at_the_saddle": "C–H 1.57 Å", "log10_prefactor": 13.1}, {"step": "C2H4* → C2H4(g)", "times": "2", "rev-vdW-DF2": [1.45, 1.45, 1.4, 4.1, 6.0], "r²SCAN+rVV10": [1.72, 1.72, -1.5, 1.7, 3.9], "optB88-vdW": [1.28, 1.28, 3.3, 5.6, 7.3], "RPBE": [0.53, 0.53, 11.2, 12.2, 12.9], "log10_prefactor": 16.9}]}]}, "competing_reactions": {"fastest_steps_of_each_reactant_and_ligand": {"Ru(CH2CHCHCH2)(CO)3*": [{"step": "Ru(CH2CHCHCH2)(CO)3* → Ru(CH2CHCHCH)(CO)3* + H*", "values": "as above"}, {"step": "Ru(CH2CHCHCH2)(CO)3* → Ru(CO)3* + CH2CHCHCH2*", "rev-vdW-DF2": [-0.12, 0.32, 9.9, 10.5, 10.9], "r²SCAN+rVV10": [-0.14, 0.38, 9.2, 10.0, 10.5], "optB88-vdW": [-0.05, 0.28, 10.3, 10.8, 11.2], "RPBE": [-0.18, 0.3, 10.1, 10.6, 11.0], "bonds_at_the_saddle": "Ru–C 2.33 Å", "log10_prefactor": 13.3}, {"step": "Ru(CH2CHCHCH2)(CO)3* → Ru(CH2CHCHCH2)(CO)2* + CO*", "rev-vdW-DF2": [0.14, 0.7, 6.7, 8.0, 8.9], "r²SCAN+rVV10": [0.19, 0.76, 6.1, 7.5, 8.5], "optB88-vdW": [0.03, 0.7, 6.7, 8.0, 8.9], "RPBE": [-0.37, 0.67, 7.0, 8.2, 9.1], "bonds_at_the_saddle": "Ru–C 2.83 Å", "log10_prefactor": 14.2}, {"step": "Ru(CH2CHCHCH2)(CO)3* → Ru(CH2CHCHCH2)(CO)3(g)", "rev-vdW-DF2": [4.23, 4.23, -26.1, -18.2, -12.6], "r²SCAN+rVV10": [4.88, 4.88, -33.1, -23.9, -17.5], "optB88-vdW": [4.0, 4.0, -23.8, -16.2, -10.9], "RPBE": [1.61, 1.61, 1.8, 4.8, 7.0], "log10_prefactor": 19.0}], "HI*": [{"step": "HI* → H* + I*", "note": "Its top isn't a converged saddle, but is held where a learned potential's was.", "rev-vdW-DF2": [-2.42, 0.0, 12.5, 12.5, 12.5], "r²SCAN+rVV10": [-2.64, 0.0, 12.5, 12.5, 12.5], "optB88-vdW": [-2.32, 0.0, 12.4, 12.4, 12.4], "RPBE": [-2.24, 0.02, 12.3, 12.3, 12.3], "log10_prefactor": 12.5}, {"step": "HI* + O* → OH* + I*", "rev-vdW-DF2": [-1.69, 0.02, 12.2, 12.2, 12.2], "r²SCAN+rVV10": [-1.84, 0.02, 12.1, 12.1, 12.1], "optB88-vdW": [-1.62, 0.02, 12.2, 12.2, 12.2], "RPBE": [-1.57, 0.07, 11.6, 11.7, 11.8], "bonds_at_the_saddle": "I–H 1.71 Å, H–O 1.71 Å", "log10_prefactor": 12.3}, {"step": "HI* → HI(g)", "rev-vdW-DF2": [0.78, 0.78, 6.7, 8.0, 8.9], "r²SCAN+rVV10": [0.9, 0.9, 5.5, 7.0, 8.1], "optB88-vdW": [0.77, 0.77, 6.8, 8.1, 9.0], "RPBE": [0.17, 0.17, 13.0, 13.1, 13.1], "log10_prefactor": 14.9}], "H2*": [{"step": "H2* → 2 H*", "rev-vdW-DF2": [-0.71, 0.04, 13.0, 13.1, 13.1], "r²SCAN+rVV10": [-0.77, 0.02, 13.0, 13.1, 13.1], "optB88-vdW": [-0.67, 0.05, 13.0, 13.1, 13.1], "RPBE": [-0.66, 0.04, 13.0, 13.1, 13.1], "bonds_at_the_saddle": "H–H 1.18 Å", "log10_prefactor": 13.4}, {"step": "H2* → H2(g)", "values": "as above"}], "CH2CHCHCH2*": [{"step": "CH2CHCHCH2* → CH2CHCHCH* + H*", "rev-vdW-DF2": [-0.31, 0.34, 10.3, 10.8, 11.1], "r²SCAN+rVV10": [-0.34, 0.34, 10.3, 10.7, 11.1], "optB88-vdW": [-0.27, 0.37, 9.9, 10.5, 10.9], "RPBE": [-0.28, 0.36, 10.0, 10.6, 11.0], "bonds_at_the_saddle": "C–H 1.56 Å", "log10_prefactor": 13.7}, {"step": "CH2CHCHCH2* → CH2CHCHCH2(g)", "rev-vdW-DF2": [2.5, 2.5, -8.7, -4.0, -0.8], "r²SCAN+rVV10": [2.91, 2.91, -13.0, -7.6, -3.8], "optB88-vdW": [2.27, 2.27, -6.2, -2.0, 1.0], "RPBE": [1.01, 1.01, 7.2, 9.1, 10.4], "log10_prefactor": 18.0}], "CO*": [{"step": "CO* → CO(g)", "values": "as above"}, {"step": "CO* → C* + O*", "rev-vdW-DF2": [-0.25, 2.03, -8.7, -5.1, -2.5], "r²SCAN+rVV10": [-0.44, 2.07, -9.1, -5.4, -2.8], "optB88-vdW": [-0.18, 2.13, -9.8, -5.9, -3.2], "RPBE": [0.21, 2.42, -12.9, -8.5, -5.4], "bonds_at_the_saddle": "C–O 1.77 Å", "log10_prefactor": 12.8}]}, "the_precursor_alone": {"about": "One dose and purge of the precursor on the clean face at 400 °C, in rev-vdW-DF2's simulation.", "gases_given_off_less_taken_up_per_nm2": {"CO(g)": 12, "H2(g)": 9.3, "Ru(CH2CHCHCH2)(CO)3(g)": -4.0, "CH2CHCHCH2(g)": 0.0082}, "left_on_each_nm2": {"CCHC*": 5.3}, "one_of_its_routes": "Ru(CH2CHCHCH2)(CO)3(g) → Ru(s) + 4/3 CCHC* + 3 CO(g) + 7/3 H2(g)", "steps": [{"step": "Ru(CH2CHCHCH2)(CO)3(g) → Ru(CH2CHCHCH2)(CO)3*", "values": "as above"}, {"step": "Ru(CH2CHCHCH2)(CO)3* → Ru(CH2CHCHCH)(CO)3* + H*", "values": "as above"}, {"step": "Ru(CH2CHCHCH)(CO)3* → Ru(CO)3* + CH2CHCHCH*", "values": "as above"}, {"step": "Ru(CO)3* → Ru(CO)2* + CO*", "values": "as above"}, {"step": "CH2CHCHCH* → CHCHCHCH* + H*", "values": "as above"}, {"step": "Ru(CO)2* → Ru(CO)* + CO*", "values": "as above"}, {"step": "CHCHCHCH* → CHCHCHC* + H*", "values": "as above"}, {"step": "CHCHCHC* → CHCHC* + CH*", "values": "as above"}, {"step": "CHCHC* → CCHC* + H*", "values": "as above"}, {"step": "Ru(CO)* → Ru* + CO*", "values": "as above"}, {"step": "CO* → CO(g)", "times": "3", "values": "as above"}, {"step": "CH* → C* + H*", "times": "1/3", "rev-vdW-DF2": [0.05, 0.84, 5.2, 6.6, 7.6], "r²SCAN+rVV10": [-0.04, 0.82, 5.4, 6.8, 7.8], "optB88-vdW": [0.11, 0.9, 4.6, 6.1, 7.2], "RPBE": [0.12, 0.9, 4.7, 6.2, 7.2], "bonds_at_the_saddle": "C–H 1.62 Å", "log10_prefactor": 14.1}, {"step": "2 CH* → C2H2*", "times": "1/3", "values": "as above"}, {"step": "C2H2* → CHC* + H*", "times": "1/3", "values": "as above"}, {"step": "CHC* + C* → CCHC*", "times": "1/3", "values": "as above"}, {"step": "2 H* → H2*, with no saddle by assumption", "times": "7/3", "values": "as above"}, {"step": "H2* → H2(g)", "times": "7/3", "values": "as above"}, {"step": "Ru* → Ru(s)", "values": "as above"}]}, "by_thermodynamics": {"about": "Each reactant's most favourable overall reaction by itself or with the film, whatever its rate, among the calculated solids and this network's gases, by rev-vdW-DF2's free energy at 300 °C.", "Ru(CH2CHCHCH2)(CO)3": {"reaction": "Ru(CH2CHCHCH2)(CO)3(g) → Ru(s) + 4 C(s) + 3/2 CO2(g) + 3/2 CH4(g)", "electronic energy, and free energy at 200, 300 and 400 °C with each gas at 1 bar, in eV": {"rev-vdW-DF2": [-3.34, -4.27, -4.46, -4.63], "r²SCAN+rVV10": [-3.41, -4.34, -4.52, -4.7], "optB88-vdW": [-3.26, -4.19, -4.38, -4.55], "RPBE": [-2.63, -3.57, -3.75, -3.92]}, "agreement": "The functionals agree on the sign at 300 °C, where they differ by up to 0.77 eV, or 18% of its mean size."}, "HI": "none", "H2": "none"}, "decomposition_in_the_gas": {"method": "Single points in Gaussian bases in our DFT code, on PBE0-D3(BJ) structures, for the single steps that a search with the learned potential OrbMol-v2 found likeliest. Saddles have transition-state theory's rates, and bonds that break without one a ceiling, from rejoining at every collision. The rates are for 10 Pa of the vapour in 100 Pa of N2, and are forward ones alone, so less is lost where the products rejoin. Surfaces, chains and routes of several steps aren't counted, and can be far faster. Against 5 measured rates of silanes' and aluminium alkyls' eliminations at high pressure, the rates were off by a mean factor of 18.1 in ωB97M-V, 19.8 in PBE0-D3(BJ) and 86.0 in r²SCAN-D4. As free-energy barriers, in ωB97M-V, 8 differences between them of over 0.2 eV (0.68 on average) were 29% off, and 100% had the right sign. So ωB97M-V missed our pass mark (tenfold, with differences under 50% off and 85% right in sign). No transition metal's rate was checked, nor the slowing at low pressure. These rates aren't in the simulation.", "Ru(CH2CHCHCH2)(CO)3": {"fastest_at_400_°C": "Ru(CH2CHCHCH2)(CO)3 → Ru(CH2CHCHCH2)(CO)2 + CO", "log10 of a ceiling on the calculated channels' forward rate per second at 200, 300 and 400 °C": {"ωB97M-V": [0.9, 3.8, 5.4], "PBE0-D3(BJ)": [-1.2, 2.2, 4.4], "r²SCAN-D4": [-1.7, 1.8, 4.2], "ωB97M(2)": [-0.8, 2.5, 4.7], "CCSD(T)": [0.4, 3.5, 5.2]}}, "HI": {"fastest_at_400_°C": "HI → H + I", "log10 of a ceiling on the calculated channels' forward rate per second at 200, 300 and 400 °C": {"ωB97M-V": [-24.1, -18.8, -15.0], "PBE0-D3(BJ)": [-24.3, -18.9, -15.1], "r²SCAN-D4": [-24.6, -19.2, -15.3], "ωB97M(2)": [-24.9, -19.4, -15.6], "CCSD(T)": [-25.1, -19.6, -15.7]}}, "H2": {"fastest_at_400_°C": "H2 → 2 H", "log10 of a ceiling on the calculated channels' forward rate per second at 200, 300 and 400 °C": {"ωB97M-V": [-39.8, -31.6, -25.8], "PBE0-D3(BJ)": [-38.0, -30.1, -24.5], "r²SCAN-D4": [-39.4, -31.3, -25.6], "ωB97M(2)": [-39.8, -31.6, -25.8], "CCSD(T)": [-40.2, -31.9, -26.1]}}}}, "simulated_growth": {"about": "Simulated every 25 °C. Growth is the metal's atoms a nm² in the last cycle, and counts from 0.15. It's unlimited, as in chemical vapour deposition, if it's over 30 or if a dose of the precursor by itself still deposits over a quarter as much after 200 to 1,900 s of it, on the shared steps, which lack any traps or routes that this cycle's add. That deposit may then still be changing, by tenfold or more. What one reactant deposits otherwise is named at about that share, and etching is a net loss of the metal. Such rates assume an endless supply of gas. Self-limited growth needn't be saturated, since the cycle may clear the residues that stop a reactant by itself. A window is where growth is self-limited, the metal's share of the deposit is within 9 at.% of the film's, the precursor doesn't go on depositing with its residues, and no foreign solid is named. One is named only if it's favoured at the end of every dose (in unlimited growth, of the precursor's), among the elements and the incomplete set of compounds, nearly all binary, that were calculated. The face also has to hold over one atom a nm² of each of its foreign elements, even if only in whole ligands, so a solid may be favoured within a window too. Of several, the one that gains most for each of its atoms is named, though another may be more stable. All four functionals put every checked deposition from a halide, a carbonyl or RuO4 too far uphill, by about half of its enthalpy's mean size, so a lack of growth, or etching, may be false even where they agree.", "doubt": "As the precursor lands, a ligand already lets go of much of its hold on the metal, so its binding includes that, and its first barriers aren't those of the whole molecule. Whether a search finds such a form is partly chance, and can make similar precursors' binding differ by over 2 eV. The precursor's carbon has no sink in the model's main runs, so any that stays shuts the face, and limits the growth by assumption. A lack of deposition by the precursor alone, or a window's upper end, is therefore no sign that it's stable. In the other limit, if its carbon can also become graphite with no barrier, which may be too easy, the precursor alone first goes on depositing at 250 °C in rev-vdW-DF2. Only bare C atoms and chains become graphite, so any other fragments can jam the face, and delay that by over 100 K.", "rev-vdW-DF2": {"outcomes": {"50 to 300 °C": "no growth of Ru, with solid C favoured", "325 to 650 °C": "self-limited growth, with solid C favoured"}, "°C": [100, 150, 200, 250, 300, 350, 400], "Ru in a cycle": [0, 0, 0, 0, 0.052, 1.6, 1.9], "Ru from the precursor alone, with no sink for its carbon": [0, 0, 0, 0, 0, 0, 0], "Ru from the precursor alone, if its residues can form solids, and its carbon graphite, with no barrier": [0.025, 0, 0, 5.3, 5.7, 14, 120], "C left in broken ligands by its first dose": [8.1, 15, 16, 16, 16, 16, 16], "at_300_°C_where_the_cycles_give_no_growth": {"left_on_each_nm2": {"I*": 6.9, "CCHC*": 5.2}, "most_limiting_step": "CH3* + H* → CH4*, in the dose and purge of H2. Its barrier on the bare face is 1.16 eV. Made ten times faster both ways, it raises the growth a few cycles later from 0.052 to 1.5, the most of 26 tried that pile up no residue. Over the last 20 of 200 more cycles the mean growth is 1.5 with that haste, and 0.052 without."}}, "r²SCAN+rVV10": {"outcomes": {"50 to 325 °C": "no growth of Ru, with solid C favoured", "350 to 650 °C": "self-limited growth"}, "°C": [100, 150, 200, 250, 300, 350, 400], "Ru in a cycle": [0.0067, 0, 0, 0, 0, 3.2, 3.5], "Ru from the precursor alone, with no sink for its carbon": [0.024, 0, 0, 0, 0, 0, 0], "Ru from the precursor alone, if its residues can form solids, and its carbon graphite, with no barrier": [0.024, 0, 0, 5.3, 5.4, 7.7, 42], "C left in broken ligands by its first dose": [7.7, 11, 16, 16, 16, 16, 16], "at_325_°C_where_the_cycles_give_no_growth": {"left_on_each_nm2": {"I*": 6.9, "CCHC*": 5.3}}}, "optB88-vdW": {"outcomes": {"50 to 300 °C": "no growth of Ru, with solid C favoured", "325 to 600 °C": "self-limited growth, with solid C favoured", "625 °C": "self-limited growth, with solid C favoured; the precursor by itself deposits more if its residues can form RuC (which is unstable to its elements at 300 °C, and so stands for an impure film)", "650 °C": "unlimited growth, with solid C favoured; the precursor by itself deposits more if its residues can form RuC (which is unstable to its elements at 300 °C, and so stands for an impure film)"}, "°C": [100, 150, 200, 250, 300, 350, 400], "Ru in a cycle": [0.0056, 0, 0, 0, 0.11, 1.6, 2.2], "Ru from the precursor alone, with no sink for its carbon": [0, 0, 0, 0, 0, 0, 0], "Ru from the precursor alone, if its residues can form solids, and its carbon graphite, with no barrier": [0, 0.007, 0, 5.1, 5.5, 10, 80], "C left in broken ligands by its first dose": [8.6, 15, 15, 16, 16, 16, 16], "at_300_°C_where_the_cycles_give_no_growth": {"left_on_each_nm2": {"I*": 6.9, "CCHC*": 4.8, "CCHCHC*": 0.26}, "most_limiting_step": "CH3* + H* → CH4*, in the dose and purge of H2. Its barrier on the bare face is 1.06 eV. Made ten times faster both ways, it raises the growth a few cycles later from 0.11 to 1.9, the most of 29 tried that pile up no residue. Over the last 20 of 200 more cycles the mean growth is 1.9 with that haste, and 0.11 without."}}, "RPBE": {"outcomes": {"50 to 200 °C": "no growth of Ru, with solid C favoured", "225 to 625 °C": "self-limited growth, with solid C favoured", "650 °C": "self-limited growth"}, "°C": [100, 150, 200, 250, 300, 350, 400], "Ru in a cycle": [0, 0, 0, 0.73, 2.3, 2.8, 3.2], "Ru from the precursor alone, with no sink for its carbon": [0, 0, 0.007, 0, 0, 0, 0], "Ru from the precursor alone, if its residues can form solids, and its carbon graphite, with no barrier": [0, 0, 1.3, 5.3, 68, 990, 8400], "C left in broken ligands by its first dose": [12, 12, 12, 13, 16, 16, 15], "at_200_°C_where_the_cycles_give_no_growth": {"left_on_each_nm2": {"CCHC*": 5.3, "I*": 4.9}, "most_limiting_step": "CH2* + H* → CH3*, in the dose and purge of H2. Its barrier on the bare face is 0.60 eV. Made ten times faster both ways, it raises the growth a few cycles later from 0.00012 to 0.00029, the most of 20 tried that pile up no residue. Over the last 20 of 200 more cycles the mean growth is 0.0003 with that haste, and 0.00011 without."}}, "rev-vdW-DF2, if every adsorbate crowds every other": {"50 to 300 °C": "no growth of Ru, with solid C favoured", "325 to 625 °C": "self-limited growth, with solid C favoured", "650 °C": "self-limited growth, with solid C favoured; the precursor by itself deposits more if its residues can form RuC (which is unstable to its elements at 300 °C, and so stands for an impure film)"}, "rev-vdW-DF2, if a metal atom can join or leave the film with one halogen, as at a kink": {"50 to 300 °C": "no growth of Ru, with solid C favoured", "325 to 650 °C": "self-limited growth, with solid C favoured"}}, "one_simulated_cycle": {"about": "Cycle 3 of rev-vdW-DF2's simulation at 375 °C, on each nm². Only the largest amounts are given.", "doses": [{"dose": "Ru(CH2CHCHCH2)(CO)3", "gases_given_off_less_taken_up": {"CO(g)": 5.3, "H2(g)": 3.6, "Ru(CH2CHCHCH2)(CO)3(g)": -1.8, "CH2CHCHCH2(g)": 0.0066}, "left_after_its_purge": {"I*": 6.8, "CCHC*": 5.3}}, {"dose": "HI", "gases_given_off_less_taken_up": {"HI(g)": -73, "H2(g)": 36, "I2(g)": 36, "I(g)": 0.29, "C2H2(g)": 0.0063}, "left_after_its_purge": {"I*": 6.9, "CCHC*": 5.3}}, {"dose": "H2", "gases_given_off_less_taken_up": {"H2(g)": -7.5, "C2H4(g)": 2.3, "CH4(g)": 2.2, "C2H2(g)": 0.096, "HI(g)": 0.029}, "left_after_its_purge": {"I*": 6.8, "C*": 2.4, "CCHC*": 2.0, "C2*": 0.17}}]}, "simulated_window_up_to_400_°C": {"rev-vdW-DF2": "none", "r²SCAN+rVV10": "350 to 400 °C", "optB88-vdW": "none", "RPBE": "none", "agreement": "The functionals disagree on whether there is one.", "rev-vdW-DF2, if every adsorbate crowds every other": "none", "rev-vdW-DF2, if a metal atom can join or leave the film with one halogen, as at a kink": "none", "what the precursor's own deposition leaves of each window if its carbon can also become graphite with no barrier": {"r²SCAN+rVV10": "none"}, "self-limited growth, without the window's other conditions": {"rev-vdW-DF2": "325 to 400 °C", "r²SCAN+rVV10": "350 to 400 °C", "optB88-vdW": "325 to 400 °C", "RPBE": "225 to 400 °C"}}}